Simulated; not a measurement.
{"formula": "La2YMnS5", "space_group": "Cmc2_1", "property": "magnetic moments under pressure", "method": {"name": "r²SCAN, from cells of slightly less and more volume with the shape and atoms relaxed, at 0 K", "program": "dft", "known_error": "In our tests of r²SCAN on three strongly magnetic metals, the net moment's fall with pressure was within 12% of the measured one in two of them, but three times too small in YFe₂, and in 29 crystals whose d ln m/d ln V was 1 or more, another meta-GGA found no magnetic order in half, and typically differed by a factor of two in the rest."}, "notes": ["The remaining notes are on the crystal's structure and ground state.", "Without a U, r²SCAN can turn an insulating sulfide or selenide with moments into a metal, as r²SCAN did GaV₄S₈ in our tests, though most such metals had no gap in HSE06 either.", "r²SCAN can give a metal moments that are too large, or that the real one lacks, and can choose the wrong order."], "caution": "Some of these results are doubtful; see the notes after them.", "structure": {"cell": {"a": 3.97, "b": 16.902, "c": 12.159}, "sites": [["La", "4a", 0, 0.1118, 0], ["La", "4a", 0, 0.1322, 0.3698], ["Y", "4a", 0, 0.2, 0.6698], ["Mn", "4a", 0, 0.4561, 0.2386], ["S", "4a", 0, 0.0423, 0.6354], ["S", "4a", 0, 0.2892, 0.0147], ["S", "4a", 0, 0.3175, 0.3256], ["S", "4a", 0, 0.3594, 0.6824], ["S", "4a", 0, 0.4923, 0.916]], "relaxed_in": "r²SCAN", "starting_structure": "a calculated one from the Alexandria database"}, "values": {"log_moment_slope_with_log_volume": 0.14, "hydrostatic_bulk_modulus_GPa": 70.7}, "ground_state": {"method": "r²SCAN", "program": "dft", "energy_above_hull_meV_per_atom": 47, "magnetic_order": "antiferromagnetic"}, "notes_on_the_results": {"notes": ["With 2% less and more volume (steps of 0.02 in ln V), and the shape and atoms relaxed, in the same magnetic order, the pressure changes by +1.48 and −1.35 GPa, which is a bulk modulus of 70.7 GPa. Each 1% of volume changes a by 0.22%, b by 0.41% and c by 0.37%.", "The integral of the spin density's size, which is 0.53 μB per atom, changes by −0.27% when squeezed and by +0.27% when stretched, so d ln m/d ln V is 0.14.", "Its elastic constants didn't settle whether the structure is mechanically stable, and these results are for it with its symmetry kept.", "The remaining notes are on the crystal's structure and ground state.", "The crystal's relaxation moved far from the starting structure."]}, "run_times": {"this_property": ["r²SCAN relaxation in a fixed cell, 9 runs (36 atoms, 140 k-points, spin-polarised): from 4.4 min (3 steps) to 28 min (4 steps) on 16 vCPUs, summing to 2.4 h."]}}